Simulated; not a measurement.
{"formula": "Fe3PdP2", "space_group": "Pmc2_1", "property": "Bader charges", "method": {"name": "r²SCAN, with Bader's analysis of the density", "program": "our DFT code", "known_error": "In our tests on over 100 crystals, our DFT code's and VASP's mean charges of an element differed by 0.01 e in the median, and by about 0.3 e at most, in perchlorates, where our DFT code's match a calculation with all the electrons."}, "notes": ["Sites are numbered by element in the order of the structure's list, and are given only where an element's atoms differ by 0.05 e or more.", "A Bader charge is not an oxidation state: in a salt it's usually smaller, and in an alloy it also counts how the atoms share the space.", "Our own script averages the atoms' charges, and gives any maximum of the density on a bond between two like atoms of a non-metal or metalloid to those atoms.", "Electrons between the atoms, as in an electride, count as an atom's unless the density has a maximum there.", "The remaining notes are on the crystal's structure and ground state.", "r²SCAN puts the magnetic metals Cr, Fe and Co too low in energy beside many of their compounds, so one that has been made can seem unstable, most of all where that element is among its competing phases.", "r²SCAN can give a metal moments that are too large, or that the real one lacks, and can choose the wrong order."], "structure": {"cell": {"a": 3.638, "b": 6.557, "c": 5.963}, "sites": [["Fe", "2a", 0, 0.0862, 0], ["Fe", "2a", 0, 0.3124, 0.3792], ["Fe", "2b", 0.5, 0.1827, 0.6686], ["Pd", "2b", 0.5, 0.4122, 0.0499], ["P", "2a", 0, 0.3575, 0.7515], ["P", "2b", 0.5, 0.1188, 0.3057]], "relaxed_in": "r²SCAN", "starting_structure": "a guess, made by putting other elements into another crystal's structure, and relaxing or resizing it with learned potentials"}, "values": {"mean_charges_e": {"Fe": 0.45, "Pd": -0.09, "P": -0.63}, "charges_of_unlike_sites_e": {"Fe1": 0.72, "Fe2": 0.41, "Fe3": 0.21, "P1": -0.53, "P2": -0.72}, "mean_basin_volumes_Å3": {"Fe": 9.9, "Pd": 14.5, "P": 13.5}}, "ground_state": {"method": "r²SCAN", "program": "our DFT code", "energy_above_hull_meV_per_atom": 52, "magnetic_order": "antiferromagnetic"}, "run_times": {"this_property": ["Our DFT code, r²SCAN single point with Bader charges (24 atoms, 300 k-points, spin-polarised): 69 s on 16 vCPUs (AMD EPYC)."]}}